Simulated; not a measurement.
{"formula": "La6WO12", "space_group": "R-3", "property": "relaxed structure and formation energy", "method": {"name": "r²SCAN", "program": "dft", "known_error": "On oxides and halides in our tests, it missed measured formation enthalpies by 0.07 eV per atom and volumes by 1% on average. Its competing phases and elements may have used any of our builds. Put on one zero, their energies agreed within 0.13 meV per atom in nine of ten, but about one magnetic run in fifty ended in another state."}, "notes": ["A learned potential took the relaxation's first steps, and DFT finished it. No distortion of lower symmetry was looked for, except any that an order of spins or orbitals brings, so the crystal may be unstable against one.", "The values with spin–orbit coupling rest on a further run, with no atom moved. All the others leave it out.", "The hull is built from a list of measured and predicted phases of these elements, in the same method. Most of those were relaxed by a learned potential and then loosely by DFT, which in a few left the potential's cell as it was.", "In our tests the cohesive energies of 22 transition metals missed by 0.4 eV per atom on average, and a compound carries its elements' errors in proportion.", "A label such as O1 counts that element's sites, in the structure's order.", "The formation energy is relative to double hcp La, bcc W and O₂ molecules.", "Our list of phases has no other structure of this formula, so none was compared.", "The relaxed crystal is itself among the listed phases, one from the Materials Project.", "In a wide-gap oxide of Ti, V, Nb, Ta, Mo or W, the gap in r²SCAN is typically 0 to 15% below the measured edge of absorption, by our tests."], "values": {"formation_energy_eV_per_atom": -3.503, "energy_above_hull_meV_per_atom": 0, "cohesive_energy_eV_per_atom": 6.96, "band_gap_eV": 3.59, "gap_is_direct": false, "least_direct_gap_eV": 3.61, "density_g_per_cm3": 6.59, "volume_Å3_per_atom": 16.03, "magnetic_order": "none", "formation_energy_with_spin_orbit_eV_per_atom": -3.501, "band_gap_with_spin_orbit_eV": 3.49, "least_direct_gap_with_spin_orbit_eV": 3.51, "dimensions_of_bonding": 3, "is_polar": false, "nearest_neighbours_Å": {"W–O": 1.95, "La–O": 2.33}, "neighbours": {"La": "7 O at 2.33 to 2.77 Å", "W": "6 O at 1.95 Å [WO₆ octahedron, angles 87 to 93°]", "O1": "4 La at 2.33 to 2.44 Å", "O2": "1 W at 1.95 Å and 3 La (1 at 2.56, 1 at 2.63 and 1 at 2.77 Å)"}, "shortest_distances_of_other_pairs_Å": {"La–W": 3.76, "La–La": 3.77}, "lowest_mixture_of_other_formulas": [{"formula": "La2O3", "space_group": "P-3m1", "share_of_atoms": 0.526, "formation_energy_eV_per_atom": -3.683, "structure_is_from": "the Materials Project"}, {"formula": "La2WO6", "space_group": "P2_12_12_1", "share_of_atoms": 0.474, "formation_energy_eV_per_atom": -3.274, "structure_is_from": "the Materials Project"}], "energy_above_that_mixture_meV_per_atom": -14}, "measured": ["Measured on La6WO12 (phase not stated): formation enthalpy -6412 kJ/mol, or -3.4977 eV/atom.", "Measured on La6WO12 (phase not stated): formation enthalpy -6412 kJ/mol."], "structure": {"cell": {"a": 10.305, "c": 9.935}, "sites": [["La", "18f", 0.0477, 0.7916, 0.6487], ["W", "3a", 0, 0, 0], ["O", "18f", 0.0372, 0.8095, 0.4045], ["O", "18f", 0.04, 0.8649, 0.8937]], "relaxed_in": "r²SCAN", "before_relaxation": {"source": "a calculated one from the Alexandria database", "space_group": "R-3", "cell": {"a": 10.361, "c": 9.975}, "sites": [["La", "18f", 0.0465, 0.7914, 0.6484], ["W", "3a", 0, 0, 0], ["O", "18f", 0.0362, 0.8091, 0.404], ["O", "18f", 0.0387, 0.8619, 0.8927]]}}, "notes_on_the_results": {"notes": ["Through its 7 O, La shares edges with 8 La and 1 W, and corners with 2 La and 1 W. Through its 6 O, W shares edges with 6 La, and corners with 6 La.", "No moments survive from a start with parallel spins.", "The band gap is indirect, from a point near k = (0.08, 0.42, 0.07) to a point near k = (0, 1, 0.2). The least direct gap lies at the zone-boundary point k = (0.5, 0.5, 0). Here k is in the reciprocal axes of the conventional cell."]}, "run_times": {"relaxation_and_ground_state": ["The learned potential PET-MAD, first guess at the structure, which DFT may not use (19 atoms): 15 s on 4 vCPUs (Intel Xeon).", "r²SCAN single point, 2 runs (19 atoms): 7 s (3×3×3 k-mesh) and 14 s (54 k-points, spin-polarised) on 4 vCPUs (Intel Xeon 6975P-C).", "r²SCAN single point (19 atoms, 162 k-points): 6 s on 16 vCPUs (AMD EPYC).", "r²SCAN relaxation (19 atoms, 54 k-points, 6 steps): 31 s on 4 vCPUs (Intel Xeon Platinum 8375C).", "r²SCAN single point with band energies, 3 runs (19 atoms, 54 k-points): from 13 s (bands at 15 k-points) to 25 s (bands at 33 k-points) on 4 vCPUs (Intel Xeon), summing to 52 s.", "r²SCAN+SOC single point with band energies (19 atoms, 3×3×3 k-mesh, bands at 12 k-points): 57 s on 4 vCPUs (Intel Xeon Platinum 8488C).", "Together these used 13 vCPU-minutes."]}}